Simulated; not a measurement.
{"formula": "KPuF6", "space_group": "P-31c", "property": "electric field gradients and quadrupole couplings", "method": {"name": "r²SCAN+U (U = 1 eV on Pu)", "program": "dft", "known_error": "In our tests on 74 crystals, none a known magnet or with a U, 83 quadrupole couplings lay typically 10% from the measured ones, but small ones can be far off, and in four salts with nearly degenerate d orbitals Fe's Mössbauer splittings were mostly 1.6 to 3 times too large."}, "notes": ["The gradients are for atoms at rest. Vzz is the tensor's principal value of largest size. A coupling is the size of eQVzz/h, for the isotope's tabulated quadrupole moment Q (Stone, IAEA, INDC(NDS)-0833, 2021).", "Spin–orbit coupling is left out, which can move the gradients at and beside Pu. In our tests it moved some heavy elements' by next to nothing, and Bi's in Bi₂Se₃ by over half.", "The gradients are those of the magnetic state, whose order, uneven filling of the orbitals or slight distortion can give a site a gradient or an asymmetry that the structure's symmetry forbids. Where it makes a site's atoms differ, the largest is given. An NQR line leaves out the hyperfine field of that order, which would split it.", "The remaining notes are on the crystal's structure and ground state.", "r²SCAN+U can choose the wrong magnetic order, or give one to a crystal that really has none."], "caution": "The crystal's structure or ground state is in some doubt; see the notes after the results.", "values": {"sites": {"K": {"Vzz_1e21_V_per_m2": -2.19, "asymmetry": 0.0, "Vzz_axis": "along c", "isotope": "39K", "quadrupole_coupling_size_MHz": 3.2, "highest_NQR_line_MHz": 1.6}, "Pu": {"Vzz_1e21_V_per_m2": null}, "F": {"Vzz_1e21_V_per_m2": 7.86, "asymmetry": 0.04}}}, "structure": {"cell": {"a": 5.451, "c": 12.248}, "sites": [["K", "2c", "1/3", "2/3", 0.25], ["Pu", "2b", 0, 0, 0], ["F", "12i", 0.0005, 0.3046, 0.1003]], "relaxed_in": "r²SCAN+U (U = 1 eV on Pu)", "starting_structure": "a calculated one from the Alexandria database"}, "ground_state": {"method": "r²SCAN+U", "program": "dft", "energy_above_hull_meV_per_atom": 0, "magnetic_order": "ferromagnetic", "kind_of_order_is_decided_in_this_method": false}, "notes_on_the_results": {"notes": ["In 10²¹ V/m², Vzz comes out as −14.1 (asymmetry 0.00) at Pu. That isn't given as a value, since the f shell may be partly filled, and this calculation can't be relied on for which of its orbitals are filled.", "The remaining notes are on the crystal's structure and ground state.", "The ground state's moments on plutonium are the spins alone, without the orbital moments that spin–orbit coupling brings. The real moments on plutonium, and their order, may be quite different, or they may vanish.", "The magnetic order is undecided, since the lowest states are too close to rank with confidence.", "The electrons with a U may settle in several states, and this is the lowest that a search found in this cell."]}, "run_times": {"this_property": ["r²SCAN+U single point with electric field gradients (16 atoms, 150 k-points, spin-polarised): 24 s on 16 vCPUs (AMD EPYC)."]}}